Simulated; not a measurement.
{"formula": "C8H8F4I2N2", "space_group": "P2_1/c", "property": "band gap", "method": {"name": "HSE06, without phonons or spin–orbit coupling, but for the values that name the coupling", "program": "dft", "known_error": "In our tests on crystals of molecules or rare-gas atoms, HSE06's gap was 2 to 4.6 eV narrower than our G₀W₀'s and 3.8 narrower than one measured band gap, though 0.3 above one edge of absorption."}, "notes": ["The change that spin–orbit coupling makes to the gap is from HSE06 made self-consistent with it.", "Coordinates of k are in the reciprocal axes of the conventional cell."], "values": {"band_gap_eV": 4.88, "gap_type": "indirect, but nearly direct", "valence_top_at": "zone-boundary point k = (0.5, 0, 0)", "conduction_bottom_at": "Γ", "least_direct_gap_eV": 4.9, "least_direct_gap_at": "zone-boundary point k = (0.5, 0, 0)", "band_gap_with_spin_orbit_eV": 4.66, "least_direct_gap_with_spin_orbit_eV": 4.67}, "structure": {"cell": {"a": 7.614, "b": 6.253, "c": 14.491, "beta": 118.24}, "sites": [["C", "4e", 0.0032, 0.1145, 0.1245], ["C", "4e", 0.0588, 0.0295, 0.9715], ["C", "4e", 0.1054, 0.572, 0.318], ["C", "4e", 0.4627, 0.0833, 0.4556], ["H", "4e", -0.0196, 0.2169, 0.6015], ["H", "4e", 0.0321, 0.1967, 0.9467], ["H", "4e", 0.1624, 0.096, 0.179], ["H", "4e", 0.2186, 0.0124, 0.0241], ["N", "4e", 0.1923, 0.538, 0.2725], ["I", "4e", 0.3911, 0.5508, 0.1408], ["F", "4e", 0.2644, 0.0589, 0.3953], ["F", "4e", 0.4959, 0.2198, 0.9976]], "relaxed_in": "r²SCAN+rVV10", "starting_structure": "a measured one from the Crystallography Open Database"}, "ground_state": {"method": "r²SCAN+rVV10", "program": "dft", "energy_above_hull_meV_per_atom": 365, "band_gap_eV": 4.0, "band_gap_with_spin_orbit_eV": 3.8, "magnetic_order": "none"}, "run_times": {"this_property": ["HSE06 single point with band energies, 2 runs (48 atoms): 24 s (8 k-points, bands at 2 k-points) and 60 s (12 k-points, bands at 8 k-points) on 16 vCPUs.", "HSE06+SOC single point with band energies (48 atoms, 8 k-points, bands at 2 k-points): 2.4 min on 32 vCPUs (Intel Xeon).", "Together these used 98 vCPU-minutes."]}}